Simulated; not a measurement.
{"material": "amorphous InGaZnO₄", "defect": "As in place of Ga", "method": "These results are calculated by density functional theory, in the hybrid HSE06 unless a key names another functional. The film is modelled by 6 periodic cells, with no surface, which were chosen from 8 for a low energy and a wide gap. First the learned potential PET-MAD-S 1.6 quenched them from the melt at about 60 K/ps, with springs to keep hot anions from pairing. r²SCAN then aged each by keeping whichever of over 100 local disturbances lowered it, and r²SCAN+rVV10 relaxed it to zero stress. Plain r²SCAN then relaxed its atoms once more. Each site is a random Ga atom of a cell. The film only relaxes about the defect, and isn't melted or annealed with it, so an impurity that was there during growth may be bonded otherwise. Our plane-wave PAW DFT code relaxed each charge at fixed volume and spin, first in r²SCAN (500 eV) from distorted starts and from the neighbouring charges' structures, and then in HSE06 (450 eV) from the best of those, at the k-point (¼, ¼, ¼), with Γ too for the band edges. Spin–orbit coupling and zero-point motion are left out. Charged cells have Kumagai and Oba's correction, and vertical levels that of Gake et al., both in our own code, with the film's dielectric constants from perturbation theory in r²SCAN, at Γ in one to three of its cells.", "known_error": "In our tests, mostly on vacancies, H and main-group guests in oxides and nitrides, a site's thermodynamic level in HSE06 moved by 0.05 eV in VASP at the same structures (root mean square), by 0.2 in a cell four times as large, and by 0.2 with 60% more starts, which moved a mean of six sites by 0.1. Most hardly moved, and a few by 1 eV or more. Those starts moved HSE06's vertical levels by 0.4 eV, and formation energies in both HSE06 and r²SCAN by 0.2, apart from two sites in Si₃N₄. Where we compared them, HSE06's gaps of such cells lay from about 1.5 eV under measured ones (SiO₂ and AlN) to about 1 over (Nb₂O₅), so whether a level near an edge is in a real film's gap isn't settled.", "check_against_measurements": "In HSE06, eleven vertical levels in amorphous oxides were 0.9 eV from measured absorption, photoemission and detrapping energies (root mean square), which misses our bar of 0.6, though an absorption also has the attraction that these leave out. The error in a change was 1.2 eV, against 2.1 for predicting none. HSE06's thermodynamic levels in two silicate glasses failed against redox potentials in melts: under 80% of pairs were in order, and changes were worse than predicting none. A melt compensates each charge and these cells don't, and the errors follow the defect's charge, by about 1 eV for each unit.", "definitions": "A level is the Fermi level at which two relaxed charges are equal in energy, whatever barrier lies between them. A vertical level keeps the atoms of its first charge, and has no attraction between electron and hole. Each method's edges are its own highest filled and lowest empty levels of the same cell with nothing added. They can be tail states, and they and the film's own traps can lie on the miscoordinated atoms that a fast quench leaves. U is the level at which a charge gains an electron less that at which it loses one. It is given only at sites where every carrier is on or beside the defect, and the spin on the As changes in both steps with no bond between anions made or broken, so its mean needn't be the difference of the mean levels. A carrier counts as spread if under about half of it lies in a sphere of 15 atoms' volume. So small a cell can't hold a shallow, hydrogen-like state. A state with no unpaired electron is spin-restricted. Each method has its own state of each charge, which is the lowest that it found, except that one with a spread carrier has to be 0.7 eV lower to count, and one with a carrier trapped elsewhere 0.5 eV. Charges that weren't tried can be lower, as the film itself can trap further carriers. A bond is any contact within 0.45 Å of the covalent radii's sum that no third atom bridges at over 80°. Formation energies have the Fermi level at the method's own valence edge, and exchange atoms with black As and α-Ga. They leave out what the glass itself gained, where undoing the defect shows a gain. If the As held all the change, its formal valence would be the charge plus 3.", "charges_tried": ["+2", "+1", "0", "−1"], "sites": 6, "levels": [{"charges": "+2/+1", "above_valence_edge_in_hse06_ev": {"mean": 2.93, "standard_deviation": 0.3, "sites": 4}, "below_conduction_edge_in_hse06_ev": {"mean": -0.17, "standard_deviation": 0.27, "sites": 4}, "above_valence_edge_by_site_in_hse06_ev": [3.12, null, 2.48, 3.1, null, 3.01], "above_valence_edge_in_r2scan_ev": {"mean": 1.86, "standard_deviation": 0.31, "sites": 4}, "notes_on_hse06": ["At 3 of the 6 sites it lies above the conduction edge, so charge +1 is at best metastable.", "At 2 of the 6 sites there is no value, as a carrier is spread over the cell at charge +1."]}, {"charges": "+1/0", "above_valence_edge_in_hse06_ev": {"mean": 1.5, "standard_deviation": 0.34, "sites": 4}, "below_conduction_edge_in_hse06_ev": {"mean": 1.25, "standard_deviation": 0.35, "sites": 4}, "above_valence_edge_by_site_in_hse06_ev": [1.98, null, 1.49, 1.18, null, 1.37], "above_valence_edge_in_r2scan_ev": {"mean": 0.69, "standard_deviation": 0.33, "sites": 4}, "notes_on_hse06": ["At 2 of the 6 sites there is no value, as a carrier is spread over the cell at charge +1."]}, {"charges": "0/−1", "above_valence_edge_in_hse06_ev": {"mean": 3.92, "standard_deviation": 0.25, "sites": 3}, "below_conduction_edge_in_hse06_ev": {"mean": -1.14, "standard_deviation": 0.25, "sites": 3}, "above_valence_edge_by_site_in_hse06_ev": [4.18, null, null, 3.89, null, 3.68], "above_valence_edge_in_r2scan_ev": {"mean": 2.88, "standard_deviation": 0.27, "sites": 3}, "notes_on_hse06": ["At 3 of the 6 sites it lies above the conduction edge, so charge −1 is at best metastable.", "At 3 of the 6 sites there is no value, as a carrier is spread over the cell at charge −1."]}, {"charges": "+2/0", "above_valence_edge_in_hse06_ev": {"mean": 2.37, "standard_deviation": 0.3, "sites": 6}, "below_conduction_edge_in_hse06_ev": {"mean": 0.32, "standard_deviation": 0.38, "sites": 6}, "above_valence_edge_by_site_in_hse06_ev": [2.55, 2.71, 1.98, 2.14, 2.63, 2.19], "above_valence_edge_in_r2scan_ev": {"mean": 1.41, "standard_deviation": 0.27, "sites": 6}, "notes_on_hse06": ["At 2 of the 6 sites it lies above the conduction edge, so charge 0 is at best metastable."]}], "vertical_levels": [{"from_charge": "+1", "to_charge": "+2", "above_valence_edge_in_hse06_ev": {"mean": 0.81, "standard_deviation": 0.4, "sites": 4}, "below_conduction_edge_in_hse06_ev": {"mean": 1.94, "standard_deviation": 0.37, "sites": 4}, "above_valence_edge_by_site_in_hse06_ev": [1.18, null, 0.42, 1.13, null, 0.51], "notes_on_hse06": ["At 2 of the 6 sites there is no value, as a carrier lay away from the defect, the orbital nearest the gap wasn't the defect's, the changed state wasn't found on it, or a calculation failed. The mean leaves such sites out."]}, {"from_charge": "+1", "to_charge": "0", "above_valence_edge_in_hse06_ev": {"mean": 2.95, "standard_deviation": 0.2, "sites": 2}, "below_conduction_edge_in_hse06_ev": {"mean": -0.22, "standard_deviation": 0.15, "sites": 2}, "above_valence_edge_by_site_in_hse06_ev": [null, null, 2.81, null, null, 3.09], "notes_on_hse06": ["At 4 of the 6 sites there is no value, as a carrier lay away from the defect, the orbital nearest the gap wasn't the defect's, the changed state wasn't found on it, or a calculation failed. The mean leaves such sites out.", "At 2 of the 6 sites it lies within the conduction band."]}, {"from_charge": "0", "to_charge": "+1", "above_valence_edge_in_hse06_ev": {"mean": 0.21, "standard_deviation": 0.11, "sites": 5}, "below_conduction_edge_in_hse06_ev": {"mean": 2.46, "standard_deviation": 0.13, "sites": 5}, "above_valence_edge_by_site_in_hse06_ev": [0.34, 0.06, 0.26, null, 0.24, 0.15], "notes_on_hse06": ["At 1 of the 6 sites there is no value, as a carrier lay away from the defect, the orbital nearest the gap wasn't the defect's, the changed state wasn't found on it, or a calculation failed. The mean leaves such sites out."]}, {"from_charge": "−1", "to_charge": "0", "above_valence_edge_in_hse06_ev": {"mean": 1.83, "standard_deviation": 0.12, "sites": 3}, "below_conduction_edge_in_hse06_ev": {"mean": 0.94, "standard_deviation": 0.12, "sites": 3}, "above_valence_edge_by_site_in_hse06_ev": [1.97, null, null, 1.8, null, 1.73], "notes_on_hse06": ["At 3 of the 6 sites there is no value, as a carrier lay away from the defect, the orbital nearest the gap wasn't the defect's, the changed state wasn't found on it, or a calculation failed. The mean leaves such sites out."]}], "u_by_charge_in_hse06_ev": {"+1": {"mean": -1.42, "standard_deviation": 0.43, "sites": 4}, "0": {"mean": 2.41, "standard_deviation": 0.27, "sites": 3}}, "states_in_hse06": [{"charge": "+2", "sites_where_it_is_the_lowest_of_the_charges_tried_somewhere_in_the_gap": 6, "sites_by_unpaired_electrons": {"0": 6}, "bonds_of_the_added_As": {"O": {"mean_number": 4.7, "mean_length_angstrom": 1.76}}, "formation_energy_in_r2scan_ev": {"mean": -0.44, "standard_deviation": 0.37, "sites": 6}}, {"charge": "+1", "sites_by_where_its_carriers_lie": {"on or beside the defect": 4, "some spread over the cell": 2}, "sites_where_it_is_the_lowest_of_the_charges_tried_somewhere_in_the_gap": 0, "sites_by_unpaired_electrons": {"1": 4}, "sites_by_element_with_most_spin": {"As": 4}, "spin_on_the_added_As_where_the_state_has_unpaired_electrons": {"mean": 0.33, "standard_deviation": 0.03, "sites": 4}, "bonds_of_the_added_As": {"O": {"mean_number": 4.0, "mean_length_angstrom": 1.83}}, "formation_energy_in_r2scan_ev": {"mean": 1.54, "standard_deviation": 0.19, "sites": 4}}, {"charge": "0", "sites_by_where_its_carriers_lie": {"on or beside the defect": 6}, "sites_where_it_is_the_lowest_of_the_charges_tried_somewhere_in_the_gap": 4, "sites_by_unpaired_electrons": {"0": 6}, "bonds_of_the_added_As": {"O": {"mean_number": 3.0, "mean_length_angstrom": 1.79}, "In": {"mean_number": 0.2, "mean_length_angstrom": 2.86}}, "formation_energy_in_r2scan_ev": {"mean": 2.38, "standard_deviation": 0.46, "sites": 6}}, {"charge": "−1", "sites_by_where_its_carriers_lie": {"on or beside the defect": 3, "some spread over the cell": 3}, "sites_where_it_is_the_lowest_of_the_charges_tried_somewhere_in_the_gap": 0, "sites_by_unpaired_electrons": {"1": 3}, "sites_by_element_with_most_spin": {"As": 3}, "spin_on_the_added_As_where_the_state_has_unpaired_electrons": {"mean": 0.53, "standard_deviation": 0.13, "sites": 3}, "bonds_of_the_added_As": {"O": {"mean_number": 2.3, "mean_length_angstrom": 1.83}, "Ga": {"mean_number": 0.3, "mean_length_angstrom": 2.52}}, "formation_energy_in_r2scan_ev": {"mean": 5.06, "standard_deviation": 0.75, "sites": 3}}], "film": {"cells": 6, "atoms_in_a_cell": {"Ga": 15, "In": 15, "O": 60, "Zn": 15}, "atoms_of_all_its_cells_by_number_of_bonds_in_r2scan": {"Ga": {"4": 48, "5": 37, "6": 5}, "In": {"5": 43, "6": 47}, "O": {"2": 1, "3": 147, "4": 210, "5": 2}, "Zn": {"3": 1, "4": 60, "5": 28, "6": 1}}, "density_in_r2scan_rvv10_g_per_cm3": 6.09, "static_dielectric_constant_in_r2scan": 12.78, "electronic_dielectric_constant_in_r2scan": 4.14, "gap_in_hse06_ev": 2.69, "gap_in_r2scan_ev": 1.5, "cells_found_to_trap_one_hole_stably_with_nothing_added_in_hse06": "6 of 6", "level_of_that_hole_above_valence_edge_in_hse06_ev": {"mean": 0.62, "standard_deviation": 0.11, "sites": 6}, "cells_found_to_trap_one_electron_stably_with_nothing_added_in_hse06": "0 of 6"}, "run_times": ["a batch of r²SCAN relaxations in our DFT code, 131 runs (105 atoms): 16 to 1,398 s each on 16 vCPUs (AMD EPYC, Intel Xeon).", "a batch of r²SCAN single points in our DFT code, 6 runs (105 atoms): 10 to 14 s each on 16 vCPUs (AMD EPYC).", "a batch of HSE06 relaxations in our DFT code, 37 runs (105 atoms): 92 to 937 s each on 16 vCPUs (AMD EPYC).", "a batch of HSE06 single points in our DFT code, 12 runs (105 atoms): 35 to 824 s each on 16 vCPUs (AMD EPYC)."]}